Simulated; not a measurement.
{"formula": "Zr2N", "space_group": "P4_2/mnm", "property": "surface energy and work function", "of": {"face": "(0 0 1)", "termination": "Zr2N, with Zr2N at 1.65 Å beneath it as cut"}, "method": {"name": "r²SCAN on a slab", "program": "dft", "known_error": "In our r²SCAN tests, work functions were 0.2 eV too low on average and up to 0.7 (37 faces of 16 crystals), and five elements' mean surface energies within 21% of measurement; compounds' are untested."}, "notes": ["The surface stress is rough: in our test on one face of a metal, it went from 0.8 to 1.9 N/m with the mesh and the thickness.", "The cut breaks 40.9 Zr–Zr (3.21 to 3.30 Å) and 13.6 Zr–N (2.27 Å) bonds per nm², for the two new faces together.", "The slab is bare and stoichiometric. A learned potential (PET-OMat) chose its cut and starting positions, from which r²SCAN relaxed it. A reconstruction may have been missed, and no other thickness was tried."], "structure": {"cell": {"a": 5.414, "c": 3.303}, "sites": [["Zr", "4f", 0.2967, 0.2967, 0], ["N", "2a", 0, 0, 0]], "relaxed_in": "r²SCAN", "starting_structure": "a calculated one from the Materials Project", "slab": {"atoms": 30, "thickness_A": 16.5, "surface_cell": {"a": 5.41, "b": 5.41, "gamma": 90.0}}}, "values": {"surface_energy_J_per_m2": 2.37, "work_function_eV": 3.07, "tensile_surface_stress_averaged_over_directions_N_per_m": 0.9, "outer_atoms_move_out_from_slab_middle_A": {"Zr": -0.11, "N": -0.14}}, "ground_state": {"method": "r²SCAN", "program": "dft", "energy_above_hull_meV_per_atom": 0, "magnetic_order": "none"}, "run_times": {"this_property": ["The learned potential PET-OMat, first guess at the structure, which DFT may not use (6 atoms): 7 s on 4 vCPUs (Intel Xeon).", "The learned potential PET-OMat, screening and relaxations of candidate slabs, 4 runs (at most 112 atoms): from 36 s (1 face) to 3.9 min (12 faces) on 16 vCPUs, summing to 6.0 min.", "r²SCAN relaxation in a fixed cell (24 atoms, 55 k-points, cell with vacuum, 6 steps): 47 s on 4 vCPUs (AMD EPYC 9R45).", "r²SCAN relaxation in a fixed cell, 2 runs (cell with vacuum): 23 s (30 atoms, 49 k-points, 5 steps) and 28 s (18 atoms, 77 k-points, 7 steps) on 16 vCPUs (AMD EPYC).", "r²SCAN single point, 3 runs: from 16 s (6 atoms, 2,000 k-points) to 72 s (24 atoms, 136 k-points, cell with vacuum) on 4 vCPUs, summing to 1.8 min.", "r²SCAN single point, 2 runs (cell with vacuum): 27 s (18 atoms, 170 k-points) and 30 s (30 atoms, 100 k-points) on 16 vCPUs (AMD EPYC).", "r²SCAN single point (6 atoms, 2,312 k-points): 24 s on 4 vCPUs (Intel Xeon 6975P-C).", "Together these used 2.3 vCPU-hours.", "These runs were for 3 cuts of its faces together."]}}